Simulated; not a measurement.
{"material": "I4/mmm XeF₂(101) on P3₁21 Te(10-10)", "family": "junctions of semiconductors and insulators", "design": {"substrate": "Te", "film": "XeF2", "fit": 1}, "method": "One abrupt interface between two stoichiometric slabs in vacuum, at 0 K, with the film strained to the substrate. Indices are on the axes of each space group's standard setting. Each crystal was relaxed beforehand in r²SCAN+rVV10 in VASP. The learned potential PET-MAD ranked its faces and endings, and with D3 chose the arrangement, and but for magnetic metals and some other magnets set the film's thinning and inner displacements and each slab's far face, which DFT holds as they are. r²SCAN+rVV10 in our DFT code (PAW, 480 eV, dipole correction) relaxed up to 6 Å on each side of the interface, and the same atoms of each slab alone, for up to three pairs of endings. The values are those of the pair with the highest work of separation less the cost of its two cuts, which is the potential's less what the bare slabs gain in DFT. Band edges are those of the unstrained bulk crystals in HSE06, plus any spin–orbit shift from r²SCAN in VASP, lined up by the atoms' potentials in each slab's middle, and followed to the interface along any field there.", "check_against_measurements": {"summary": "The valence offsets were compared with published measurements on 103 pairs, whatever face was measured, and the conduction offsets on 40, many of them derived from measured gaps. They were 0.91 and 0.93 eV off (root mean square). Half of the valence offsets were within 0.38 eV, but 19 missed by over 1 eV, and the worst by 3.9 eV. Sorted afterwards, those with a face that is said to be made neutral by a partly filled plane, or with a warning of a field, did no better than predicting no change, and those with a gap of over 6 eV were about 1.2 eV off. The work and the dipole are unchecked. About a fifth of the library was added after this comparison: most of its magnets, ordered alloys and semimetals, every crystal of over 24 atoms, and those with Pr, Nd or a noble gas.", "properties": {"valence offset": {"bar": "missed, with a mean error in a change of 0.92 eV, against a bar of 0.35 and 1.76 for predicting no change", "least_change_taken_as_resolved": "0.95 eV"}, "conduction offset": {"bar": "missed, with a mean error in a change of 0.70 eV, against a bar of 0.35 and 1.42 for predicting no change", "least_change_taken_as_resolved": "0.95 eV"}}}, "known_limit": "Our DFT code often warns that a k-mesh, which is shifted off Γ, lacks the crystal's symmetry. For 107 bulk crystals with that warning, the HSE06 gaps were within 0.1 eV of VASP's. Its effect on the slabs is untested.", "warnings": ["Nothing tests how far the two crystals would react in time, or whether this interface could be grown. Other faces, endings or oxygen contents can give very different values."], "caution": "Some of these results are doubtful; see the notes after them.", "substrate": {"formula": "Te", "space_group": "P3_121", "lattice_lengths_A": [4.467, 4.467, 5.95], "face": "(10-10)", "cells_in_the_ending": 1, "outer_planes_before_relaxing": "Te, Te at 1.0 Å, Te at 2.1 Å", "hse06_gap_eV": 0.41, "r2scan_rvv10_gap_without_spin_orbit_coupling_eV": 0.34, "spin_orbit_coupling_included": true, "bare_ionisation_energy_eV": 4.7, "bare_electron_affinity_eV": 4.29}, "film": {"formula": "XeF2", "space_group": "I4/mmm", "lattice_lengths_A": [4.113, 4.113, 7.028], "face": "(101)", "cells_in_the_ending": 1, "outer_planes_before_relaxing": "F, Xe at 1.0 Å, F at 2.0 Å", "on_the_relaxed_bare_face": "each element's outermost atom lies at a depth of 0.0 Å for F and 1.1 Å for Xe", "note": "The lattice lengths are the unstrained crystal's, and the bare levels the strained film's.", "hse06_gap_eV": 3.88, "r2scan_rvv10_gap_without_spin_orbit_coupling_eV": 2.94, "spin_orbit_coupling_included": true, "bare_ionisation_energy_eV": 8.49, "bare_electron_affinity_eV": 4.61}, "fit": "5 cells of XeF₂(101) on 3 of Te(10-10), with [11-1] along [1-210], in 79.7 Å² and 144 atoms; the film is strained by −1.9% and −2.9% in the plane and +2.2% along its normal", "values": {"valence_offset_eV": -3.45, "conduction_offset_eV": 0.01, "work_of_separation_J_per_m2": 0.22, "shortest_distance_across_A": 3.02, "interface_dipole_eV": 0.33, "alignment": "between types I and II, as the two conduction edges are nearly level"}, "standard_errors": {"valence_offset_eV": 0.2, "conduction_offset_eV": 0.2, "interface_dipole_eV": 0.2}, "definitions": {"valence_offset_eV": "The film's valence edge less the substrate's.", "conduction_offset_eV": "The film's conduction edge less the substrate's.", "work_of_separation_J_per_m2": "The energy to part the interface into two relaxed slabs, with the film still strained.", "shortest_distance_across_A": "The shortest distance between an atom of the substrate and one of the film.", "interface_dipole_eV": "How far joining raises the film's levels against the substrate's, from where a common vacuum level puts them.", "standard_errors": "Rough allowances for tied endings, a field in a slab, charge in r²SCAN's bands or a semimetal's gap on the k-mesh. They aren't statistical, and leave out the method's own error."}, "search": ["the learned potential PET-MAD, with D3's dispersion, relaxed 32 placings, and has a work of separation of 0.39 J/m² for this one", "Te ends, before relaxing and in one cell of its face, in Te, Te at 1.0 Å, Te at 2.1 Å", "XeF₂ ends, before relaxing and in one cell of its face, in F, Xe at 1.0 Å, F at 2.0 Å"], "other_endings": [], "bonding": "shortest distance across 3.02 Å (F–Te, the film's atom first); contacts within 1.17 times their covalent radii and 0.7 Å of both atoms' shortest: none", "structure": {"cell_A": [[4.467, 0.0, 0.0], [0.0, 17.851, 0.0], [0.0, 0.0, 57.6]], "symbols": "Te Te Te Te Te Te Te Te Te Te Te Te Te Te Te Te Te Te Te Te Te Te Te Te Te Te Te Te Te Te Te Te Te Te Te Te Te Te Te Te Te Te Te Te Te Te Te Te Te Te Te Te Te Te F Xe F F Xe F F Xe F F Xe F F Xe F F Xe F F Xe F F Xe F F Xe F F Xe F F Xe F F Xe F F Xe F F Xe F F Xe F F Xe F F Xe F F Xe F F Xe F F Xe F F Xe F F Xe F F Xe F F Xe F F Xe F F Xe F F Xe F F Xe F F Xe F F Xe F", "substrate_atoms": 54, "positions_from_the_learned_potential_A": [[2.75, 17.74, 6.69], [1.07, 1.9, 7.61], [2.82, 3.88, 8.72], [0.57, 17.84, 10.61], [3.28, 1.98, 11.63], [0.59, 3.97, 12.65], [2.83, 0.0, 14.47], [1.05, 1.98, 15.5], [2.83, 3.97, 16.52], [0.59, 0.0, 18.34], [3.28, 1.98, 19.36], [0.59, 3.97, 20.39], [2.83, 0.0, 22.21], [1.05, 1.98, 23.23], [2.82, 3.97, 24.26], [0.51, 0.01, 26.06], [3.16, 2.02, 27.11], [0.49, 3.96, 28.01], [2.75, 5.84, 6.69], [1.07, 7.85, 7.61], [2.82, 9.83, 8.72], [0.57, 5.94, 10.61], [3.28, 7.93, 11.63], [0.59, 9.92, 12.65], [2.83, 5.95, 14.47], [1.05, 7.93, 15.5], [2.83, 9.92, 16.52], [0.59, 5.95, 18.34], [3.28, 7.93, 19.36], [0.59, 9.92, 20.39], [2.83, 5.95, 22.21], [1.05, 7.93, 23.23], [2.8, 9.93, 24.28], [0.44, 6.0, 26.08], [3.12, 7.99, 27.18], [0.39, 9.95, 28.17], [2.75, 11.79, 6.69], [1.07, 13.8, 7.61], [2.82, 15.78, 8.72], [0.57, 11.89, 10.61], [3.28, 13.88, 11.63], [0.59, 15.87, 12.65], [2.83, 11.9, 14.47], [1.05, 13.88, 15.5], [2.83, 15.87, 16.52], [0.59, 11.9, 18.34], [3.28, 13.88, 19.36], [0.59, 15.87, 20.39], [2.83, 11.9, 22.21], [1.05, 13.88, 23.23], [2.83, 15.86, 24.26], [0.42, 11.94, 26.2], [3.13, 13.99, 27.24], [0.3, 16.04, 28.16], [2.02, 4.84, 50.91], [3.54, 4.08, 49.81], [0.62, 3.32, 48.73], [0.08, 5.82, 47.2], [1.62, 5.07, 46.1], [3.15, 4.32, 45.02], [2.66, 6.7, 43.48], [4.22, 5.96, 42.43], [1.33, 5.23, 41.39], [3.51, 4.04, 39.85], [2.4, 6.87, 38.81], [3.97, 6.14, 37.77], [1.69, 4.95, 36.23], [3.2, 4.18, 35.13], [0.23, 3.4, 33.98], [4.19, 5.95, 32.62], [3.93, 1.57, 31.31], [2.77, 4.42, 30.38], [3.81, 8.41, 50.91], [0.86, 7.65, 49.81], [2.41, 6.89, 48.73], [1.87, 9.39, 47.2], [3.4, 8.64, 46.1], [0.47, 7.89, 45.02], [4.44, 10.27, 43.48], [1.54, 9.53, 42.43], [3.12, 8.8, 41.39], [0.83, 7.61, 39.85], [4.19, 10.44, 38.81], [1.29, 9.71, 37.77], [3.48, 8.52, 36.23], [0.54, 7.77, 35.15], [2.08, 7.02, 34.02], [1.52, 9.47, 32.49], [1.26, 5.17, 31.57], [0.18, 7.93, 30.35], [1.13, 11.98, 50.91], [2.65, 11.22, 49.81], [4.2, 10.46, 48.73], [3.66, 12.96, 47.2], [0.72, 12.21, 46.1], [2.26, 11.46, 45.02], [1.76, 13.84, 43.48], [3.33, 13.1, 42.43], [0.44, 12.37, 41.39], [2.62, 11.18, 39.85], [1.51, 14.01, 38.81], [3.08, 13.28, 37.77], [0.8, 12.09, 36.23], [2.31, 11.33, 35.13], [3.83, 10.56, 33.99], [3.36, 13.01, 32.52], [3.08, 8.69, 31.48], [1.96, 11.54, 30.27], [2.91, 15.55, 50.91], [4.44, 14.79, 49.81], [1.52, 14.03, 48.73], [0.98, 16.53, 47.2], [2.51, 15.78, 46.1], [4.05, 15.03, 45.02], [3.55, 17.41, 43.48], [0.65, 16.67, 42.43], [2.22, 15.94, 41.39], [4.41, 14.75, 39.85], [3.29, 17.58, 38.81], [0.4, 16.85, 37.77], [2.58, 15.66, 36.23], [4.11, 14.9, 35.15], [1.17, 14.15, 34.01], [0.65, 16.72, 32.54], [0.43, 12.27, 31.45], [3.78, 14.98, 30.58], [0.23, 1.27, 50.91], [1.76, 0.51, 49.81], [3.3, 17.6, 48.73], [2.76, 2.25, 47.2], [4.3, 1.5, 46.1], [1.37, 0.75, 45.02], [0.87, 3.13, 43.48], [2.44, 2.39, 42.43], [4.01, 1.66, 41.39], [1.73, 0.47, 39.85], [0.61, 3.3, 38.81], [2.19, 2.57, 37.77], [4.37, 1.38, 36.23], [1.44, 0.64, 35.14], [2.97, 17.75, 34.0], [2.4, 2.3, 32.41], [2.21, 15.86, 31.61], [0.97, 0.83, 30.1]], "relaxed_positions_A": [[2.75, 17.74, 6.69], [1.07, 1.9, 7.61], [2.82, 3.88, 8.72], [0.57, 17.84, 10.61], [3.28, 1.98, 11.63], [0.59, 3.97, 12.65], [2.83, 0.0, 14.47], [1.05, 1.98, 15.5], [2.83, 3.97, 16.52], [0.59, 0.0, 18.34], [3.28, 1.98, 19.36], [0.59, 3.97, 20.39], [2.83, 0.0, 22.21], [1.05, 1.98, 23.23], [2.81, 3.97, 24.25], [0.56, 0.02, 26.01], [3.21, 1.98, 27.07], [0.51, 3.95, 27.99], [2.75, 5.84, 6.69], [1.07, 7.85, 7.61], [2.82, 9.83, 8.72], [0.57, 5.94, 10.61], [3.28, 7.93, 11.63], [0.59, 9.92, 12.65], [2.83, 5.95, 14.47], [1.05, 7.93, 15.5], [2.83, 9.92, 16.52], [0.59, 5.95, 18.34], [3.28, 7.93, 19.36], [0.59, 9.92, 20.39], [2.83, 5.95, 22.21], [1.05, 7.93, 23.23], [2.8, 9.93, 24.26], [0.51, 5.98, 26.06], [3.19, 7.95, 27.13], [0.44, 9.95, 28.09], [2.75, 11.79, 6.69], [1.07, 13.8, 7.61], [2.82, 15.78, 8.72], [0.57, 11.89, 10.61], [3.28, 13.88, 11.63], [0.59, 15.87, 12.65], [2.83, 11.9, 14.47], [1.05, 13.88, 15.5], [2.83, 15.87, 16.52], [0.59, 11.9, 18.34], [3.28, 13.88, 19.36], [0.59, 15.87, 20.39], [2.83, 11.9, 22.21], [1.05, 13.88, 23.23], [2.82, 15.86, 24.24], [0.5, 11.95, 26.14], [3.19, 13.94, 27.17], [0.4, 16.0, 28.06], [1.98, 4.84, 50.89], [3.5, 4.08, 49.79], [0.58, 3.32, 48.71], [0.04, 5.82, 47.18], [1.57, 5.07, 46.08], [3.11, 4.32, 45.0], [2.61, 6.7, 43.46], [4.18, 5.96, 42.41], [1.29, 5.23, 41.37], [3.47, 4.04, 39.83], [2.36, 6.87, 38.79], [3.93, 6.14, 37.74], [1.65, 4.95, 36.2], [3.17, 4.18, 35.14], [0.22, 3.41, 34.05], [4.25, 5.92, 32.65], [3.96, 1.57, 31.3], [2.84, 4.44, 30.45], [3.76, 8.41, 50.89], [0.82, 7.65, 49.79], [2.37, 6.89, 48.71], [1.83, 9.39, 47.18], [3.36, 8.64, 46.08], [0.43, 7.89, 45.0], [4.4, 10.27, 43.46], [1.5, 9.53, 42.41], [3.07, 8.8, 41.37], [0.79, 7.61, 39.83], [4.14, 10.44, 38.79], [1.25, 9.71, 37.74], [3.43, 8.52, 36.2], [0.51, 7.77, 35.16], [2.06, 7.04, 34.09], [1.55, 9.46, 32.48], [1.32, 5.16, 31.57], [0.18, 7.88, 30.44], [1.08, 11.98, 50.89], [2.61, 11.22, 49.79], [4.15, 10.46, 48.71], [3.61, 12.96, 47.18], [0.68, 12.21, 46.08], [2.22, 11.46, 45.0], [1.72, 13.84, 43.46], [3.29, 13.1, 42.41], [0.39, 12.37, 41.37], [2.58, 11.18, 39.83], [1.46, 14.01, 38.79], [3.04, 13.28, 37.74], [0.75, 12.09, 36.2], [2.29, 11.33, 35.14], [3.81, 10.55, 34.07], [3.39, 12.97, 32.56], [3.1, 8.68, 31.45], [2.02, 11.57, 30.37], [2.87, 15.55, 50.89], [4.39, 14.79, 49.79], [1.47, 14.03, 48.71], [0.93, 16.53, 47.18], [2.47, 15.78, 46.08], [4.0, 15.03, 45.0], [3.51, 17.41, 43.46], [0.61, 16.67, 42.41], [2.18, 15.94, 41.37], [4.36, 14.75, 39.83], [3.25, 17.58, 38.79], [0.36, 16.85, 37.74], [2.54, 15.66, 36.2], [4.08, 14.91, 35.15], [1.15, 14.16, 34.08], [0.68, 16.71, 32.54], [0.46, 12.26, 31.46], [3.79, 14.95, 30.68], [0.19, 1.27, 50.89], [1.71, 0.51, 49.79], [3.26, 17.6, 48.71], [2.72, 2.25, 47.18], [4.25, 1.5, 46.08], [1.32, 0.75, 45.0], [0.83, 3.13, 43.46], [2.39, 2.39, 42.41], [3.97, 1.66, 41.37], [1.68, 0.47, 39.83], [0.57, 3.3, 38.79], [2.14, 2.57, 37.74], [4.33, 1.38, 36.2], [1.4, 0.64, 35.14], [2.94, 17.76, 34.07], [2.44, 2.29, 32.41], [2.24, 15.84, 31.61], [1.02, 0.86, 30.19]], "largest_force_eV_per_A": 0.059}, "notes_on_the_results": {"warnings": ["In r²SCAN's narrower gaps the two crystals' bands overlap, so charge that passes between them may make the offsets too small.", "XeF₂ relaxed to a volume 9% under that of the measured structure from which it started."]}, "run_times": ["structure search with the learned potential PET-MAD and D3 (144 atoms): 333 s on 16 vCPUs (Intel Xeon).", "r²SCAN+rVV10 potentials and edges of a bulk crystal in our DFT code, 2 runs (3 atoms): 4 to 5 s each on 16 vCPUs (AMD EPYC).", "HSE06 band edges of a bulk crystal in our DFT code, 2 runs (3 atoms): 7 s each on 16 vCPUs (AMD EPYC).", "r²SCAN+rVV10 relaxation of a slab in our DFT code, 3 runs (54 to 144 atoms): 209 to 807 s each on 16 vCPUs (Intel Xeon).", "r²SCAN+rVV10 single point of a slab in our DFT code, 3 runs (54 to 144 atoms): 65 to 643 s each on 16 vCPUs (Intel Xeon)."]}